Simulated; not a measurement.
{"formula": "Sr3Ni6Si2P4", "space_group": "Immm", "property": "orbital make-up of the electronic states", "method": {"name": "r²SCAN, with Löwdin's projections of the states", "program": "our DFT code", "known_error": "In our tests on 61 crystals, our DFT code and VASP agreed within 0.05 eV on a centre and 1 point on a share nine times in ten, but another choice of orbitals often changes a share by 10 to 60% of itself, and typically moves a centre by 0.1 eV, or by 0.3 for an early metal's d and 0.7 for a metal's p."}, "notes": ["Our DFT code projects the states on free atoms' orbitals, made orthogonal by Löwdin's method, and our own script averages over energy, so counts and shares are approximate.", "A shell's centre is the mean energy of the middle 80% of its filled states, over all its element's atoms, and its marks are the means around their 10% and 90% points. Its count includes its share of the bonds, so a formally empty shell has one too.", "Energies are from the Fermi level, and states are counted down to −12 eV, or −17 for Si 3p and P 3p. A shell may have gaps between its marks, so its centre is a mean and needn't be a level. Weight in a distant band can pull a mark far out, and the centre too.", "Densities of states are of both spins, and are converged to about 5%, except beside narrow peaks and in dips. Those at the Fermi level are averaged over about 0.1 eV, so beside a steep edge they take in its tail.", "The rest of the states lies in shells that aren't named, such as most elements' outer s, or in no orbital, as between the atoms. Most metals' empty p shells aren't projected on, so their neighbours' counts and shares take in part of that weight.", "The empty d shell of Sr is projected on for the shares, and not for the counts.", "The d shell of Sr is wide enough to take in part of the neighbours' states, so its weight at the Fermi level can be too high."], "structure": {"cell": {"a": 3.928, "b": 10.706, "c": 11.844}, "sites": [["Sr", "2a", 0, 0, 0], ["Sr", "4i", 0, 0, 0.3087], ["Ni", "4h", 0, 0.2296, 0.5], ["Ni", "8l", 0, 0.2612, 0.1563], ["Si", "4g", 0, 0.3849, 0], ["P", "8l", 0, 0.3343, 0.3362]], "relaxed_in": "r²SCAN", "starting_structure": "a calculated one, made by putting other elements into a structure from the Materials Project or the Crystallography Open Database and relaxing it with the learned potential PET-OMat"}, "values": {"filled_shells": {"Ni 3d": {"electrons_per_atom": 8.9, "centre_eV": -2.44, "lower_mark_eV": -4.3, "upper_mark_eV": -0.9}, "Si 3p": {"electrons_per_atom": 3.3, "centre_eV": -3.55, "lower_mark_eV": -6.3, "upper_mark_eV": -0.9}, "P 3p": {"electrons_per_atom": 4.1, "centre_eV": -4.01, "lower_mark_eV": -5.8, "upper_mark_eV": -0.8}}, "states_at_the_fermi_level_per_eV_per_atom": 0.56, "mean_states_per_eV_per_atom_in_ranges_from_the_fermi_level": {"−1.5 to 0 eV": 0.65, "−0.3 to 0 eV": 0.62, "0 to 0.3 eV": 0.52, "0 to 1.5 eV": 0.42}, "shares_at_the_fermi_level_percent": {"Ni 3d": 45, "P 3p": 23, "Sr 4d": 14, "Si 3p": 8, "the rest": 9}, "states_at_the_fermi_level_per_eV_per_atom_of_its_element": {"Sr 4d": 0.39, "Ni 3d": 0.63, "Si 3p": 0.34, "P 3p": 0.48}}, "ground_state": {"method": "r²SCAN", "program": "our DFT code", "energy_above_hull_meV_per_atom": 63, "magnetic_order": "none"}, "notes_on_the_results": {"notes": ["Within 1.5 eV of the Fermi level the density of states, per eV and atom and averaged over about 0.1 eV, is highest (1.14) at −0.80 eV. It stays above half of that from −0.93 to −0.03 eV. Within 1.5 eV of the Fermi level it is lowest (0.31) at the upper end of that range."]}, "run_times": {"this_property": ["Our DFT code, r²SCAN single point with density of states, 2 runs (15 atoms, 10×10×10 k-mesh, 18×18×18 k-mesh for the density of states): 2.3 to 2.7 min each on 16 vCPUs (AMD EPYC).", "Of these, the runs added for the analysis of the shells (methods run: r²SCAN) used 43 vCPU-minutes.", "Of these, the runs added for the analysis of the Fermi level (methods run: r²SCAN) used 37 vCPU-minutes.", "A calculation may also rest on runs that weren't added for it."]}}